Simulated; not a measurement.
{"series": "added Br (1 for each (1×1) cell), on bare fcc (110) faces of the class: metal", "what_changes": "the material, and with it the slab's cell and thickness", "about": "These values are gathered from the members' own records, and the series may have further members that aren't given here. A pair of members is compared in the methods that have both. The methods disagree on it if two put it in opposite orders, each by more than any stated margin, and it's otherwise too close to tell if one is within that margin. Signs are counted likewise. A percentage is null where the mean size is within the margin. Agreement between methods doesn't show that they're right.", "quantities": [{"quantity": "the mean energy of 1/2 Br₂(g) → Br(surface), in eV", "methods_and_checks": ["r²SCAN+rVV10, on the lowest structures that a search on learned potentials and DFT's relaxations found. A mean or a change counts from the starting surface. RPBE and rev-vdW-DF2 are single points on the r²SCAN+rVV10 structures and lattice, and of those only rev-vdW-DF2 has dispersion. The cell keeps the untreated lattice, so a modified layer can be strained. Energies have no zero-point, thermal or spin–orbit terms, and none is a barrier. Against measurements, r²SCAN+rVV10 overbound atoms on metals by a mean 12% of their bonds (28% for halogens), where RPBE erred by 5%, and its shifts of levels were off by 38%. Both missed our marks."], "members": [{"member": "bare Al(110), at 8.9 per nm²", "note": "Back bonds broken in the cell: 7. Added atoms that lie beneath a neighbour: 2. Atoms other than H, N, O, S and halogens that lie over 1.2 Å from the starting places that they best match: 1 Al (up to 5.4 Å; 1 lifted by over 1.5 Å, and at most 3.9).", "r²SCAN+rVV10": -2.07, "RPBE": -1.59, "rev-vdW-DF2": -1.89}, {"member": "bare Cu(110), at 11.2 per nm²", "note": "Back bonds broken in the cell: 13. Added atoms that lie beneath a neighbour: 3. Atoms other than H, N, O, S and halogens that lie over 1.2 Å from the starting places that they best match: 2 Cu (up to 5.2 Å; 2 lifted by over 1.5 Å, and at most 3.6).", "r²SCAN+rVV10": -1.76, "RPBE": -1.03, "rev-vdW-DF2": -1.49}], "agreement": {"margin": 0.03, "all methods": {"on_each_member's_sign": {"agree": 2, "disagree": 0}, "on_each_pair's_order": {"agree": 1, "disagree": 0}}, "RPBE against r²SCAN+rVV10": {"on_each_member's_sign": {"agree": 2, "disagree": 0}, "on_each_pair's_order": {"agree": 1, "disagree": 0}, "mean_difference": 0.605, "mean_absolute_difference_as_percent_of_the_mean_size": 31.6, "mean_absolute_difference_in_changes_between_members_as_percent_of_their_mean_size": 80.6}, "rev-vdW-DF2 against r²SCAN+rVV10": {"on_each_member's_sign": {"agree": 2, "disagree": 0}, "on_each_pair's_order": {"agree": 1, "disagree": 0}, "mean_difference": 0.225, "mean_absolute_difference_as_percent_of_the_mean_size": 11.7, "mean_absolute_difference_in_changes_between_members_as_percent_of_their_mean_size": 29.0}}}, {"quantity": "the change of the work function, in eV", "methods_and_checks": ["r²SCAN+rVV10, on the lowest structures that a search on learned potentials and DFT's relaxations found. A mean or a change counts from the starting surface. RPBE and rev-vdW-DF2 are single points on the r²SCAN+rVV10 structures and lattice, and of those only rev-vdW-DF2 has dispersion. The cell keeps the untreated lattice, so a modified layer can be strained. Energies have no zero-point, thermal or spin–orbit terms, and none is a barrier. Against measurements, r²SCAN+rVV10 overbound atoms on metals by a mean 12% of their bonds (28% for halogens), where RPBE erred by 5%, and its shifts of levels were off by 38%. Both missed our marks. A rebuilt layer's shift of levels depends on the structure that its search ended in, which all the methods share. In 76 such layers a second search moved it by a mean 22% (0.24 eV) in r²SCAN+rVV10, and by up to 2 eV, with a change of sign. It moved 78 plain overlayers' shifts by a mean 4%, and seven of those by 0.05 to 0.5 eV."], "members": [{"member": "bare Al(110), at 8.9 per nm²", "r²SCAN+rVV10": 1.36, "RPBE": 1.32, "rev-vdW-DF2": 1.32}, {"member": "bare Cu(110), at 11.2 per nm²", "r²SCAN+rVV10": 1.42, "RPBE": 1.37, "rev-vdW-DF2": 1.25}], "agreement": {"margin": 0.03, "all methods": {"on_each_member's_sign": {"agree": 2, "disagree": 0}, "on_each_pair's_order": {"agree": 0, "disagree": 1}}, "RPBE against r²SCAN+rVV10": {"on_each_member's_sign": {"agree": 2, "disagree": 0}, "on_each_pair's_order": {"agree": 1, "disagree": 0}, "mean_difference": -0.045, "mean_absolute_difference_as_percent_of_the_mean_size": 3.2, "mean_absolute_difference_in_changes_between_members_as_percent_of_their_mean_size": 16.7}, "rev-vdW-DF2 against r²SCAN+rVV10": {"on_each_member's_sign": {"agree": 2, "disagree": 0}, "on_each_pair's_order": {"agree": 0, "disagree": 1}, "mean_difference": -0.105, "mean_absolute_difference_as_percent_of_the_mean_size": 7.6, "mean_absolute_difference_in_changes_between_members_as_percent_of_their_mean_size": 216.7}}}]}